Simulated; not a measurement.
{"formula": "Zn2GeSiN4", "space_group": "I-4", "property": "surface energy and band edges", "of": {"face": "(1 1 2)", "terminations": ["half a plane of N, with N at 0.10 Å and 2 N at 0.28 Å beneath it as cut", "half a plane of N, with Zn2GeSi at 1.74 Å beneath it as cut"]}, "method": {"name": "r²SCAN on a slab", "program": "dft"}, "notes": ["The cut leaves half of one plane on each side, and a face that ends in a whole plane can have very different values.", "The cut breaks 8.9 Zn–N (2.03 to 2.04 Å), 4.4 Ge–N (1.86 Å) and 1.5 Si–N (1.75 Å) bonds per nm², for the two new faces together.", "The slab's two sides differ, so its energy and stress are their means, and any pair of numbers is in the order of the terminations.", "The slab is bare and stoichiometric. A learned potential (PET-OMat) chose its cut.", "The remaining notes are on the crystal's structure and ground state.", "The gap in r²SCAN is typically 20 to 30% too narrow, by our tests."], "caution": "Some of these results are doubtful; see the notes after them.", "values": {"mean_surface_energy_J_per_m2": null, "ionisation_energy_eV": null, "electron_affinity_eV": null}, "structure": {"cell": {"a": 4.496, "c": 8.515}, "sites": [["Zn", "2a", 0, 0, 0], ["Zn", "2c", 0, 0.5, 0.25], ["Ge", "2b", 0, 0, 0.5], ["Si", "2d", 0, 0.5, 0.75], ["N", "8g", 0.2059, 0.2607, 0.6299]], "relaxed_in": "r²SCAN", "starting_structure": "a calculated one from the Open Quantum Materials Database", "slab": {"atoms": 112, "thickness_A": 17.8, "surface_cell": {"a": 8.29, "b": 8.29, "gamma": 79.8}}}, "ground_state": {"method": "r²SCAN", "program": "dft", "energy_above_hull_meV_per_atom": 9, "magnetic_order": "none"}, "notes_on_the_results": {"notes": ["As cut, the slab has an electric field inside, from a polar cut or from charge that passes between its sides, and it wasn't relaxed. Another termination of this face needn't have one. Such a field tilts a slab's levels, and makes its energy depend on its thickness. So its figures are unreliable, and none is given as a value."], "on_the_method": {"known_error": "None applies, since it gives no value."}}, "run_times": {"this_property": ["The learned potential PET-OMat, first guess at the structure, which DFT may not use (8 atoms): 9 s on 4 vCPUs (AMD EPYC).", "The learned potential PET-OMat, screening and relaxations of candidate slabs, 4 runs (at most 128 atoms): from 56 s (1 face) to 12 min (14 faces) on 16 vCPUs, summing to 16 min.", "r²SCAN single point, 21 runs: from 15 s (32 atoms, 16 k-points, cell with vacuum) to 9.7 min (112 atoms, 49 k-points, cell with vacuum) on 16 vCPUs (AMD EPYC), summing to 37 min.", "r²SCAN single point, 7 runs: from 10 s (8 atoms, 128 k-points) to 25 s (16 atoms, 96 k-points) on 4 vCPUs (AMD EPYC), summing to 2.1 min.", "r²SCAN relaxation in a fixed cell, 5 runs (cell with vacuum): from 20 s (32 atoms, 16 k-points, 5 steps) to 2.3 min (80 atoms, 36 k-points, 6 steps) on 16 vCPUs (AMD EPYC), summing to 4.9 min.", "r²SCAN single point with band energies (48 atoms, 16 k-points, bands at 38 k-points, cell with vacuum): 53 s on 16 vCPUs (AMD EPYC).", "r²SCAN single point with band energies (8 atoms, 75 k-points, bands at 1 k-point): 8 s on 4 vCPUs (AMD EPYC).", "HSE06 single point with band energies (8 atoms, 75 k-points, bands at 3 k-points): 15 s on 16 vCPUs (AMD EPYC).", "HSE06 single point, 2 runs (cell with vacuum): 3.9 min (32 atoms, 9 k-points) and 39 min (48 atoms, 16 k-points) on 16 vCPUs (AMD EPYC).", "Together these used 27 vCPU-hours.", "These runs were for 6 cuts of its faces together."]}}